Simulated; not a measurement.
{"formula": "Mn3PtS8", "space_group": "R-3m", "property": "refractive index and optical absorption", "method": {"name": "r²SCAN+rVV10 by independent particles, moved to HSE06's gap, without excitons, local fields, phonons or spin–orbit coupling", "program": "dft", "known_error": "We have no test on magnets, and in our tests on 54 other crystals with direct gaps over 1.2 eV, it missed the refractive index measured below the gap by 3% on average."}, "notes": ["In a magnet one shift for all transitions is crude, and those within an ion's own shell, which colour many such crystals, are missing. Its magnetic order, with its orbitals, has less symmetry than the given structure, and so adds to any difference between polarisations. Domains, or warmth, would average that part out. Local fields would lower the index and the absorption most for light polarised perpendicular to its layers. In our tests on four layered semiconductors, that index less the one within the layers was 0.2 to 0.6 too high, so a large birefringence may be half the real one, and a small one many times too small or of the wrong sign. If p, d or f levels of Pt form a band edge, spin–orbit coupling mixes them, which can brighten a weak or forbidden transition, though not one that parity forbids, and can shrink the spread between polarisations.", "The onsets share the error of HSE06's gap. In our tests on 44 magnetic insulators of 3d metals, HSE06 missed the measured gap, mostly an edge of absorption, by 0.7 eV on average, and was usually too wide.", "The remaining notes are on the crystal's structure and ground state.", "A non-collinear magnetic order, of which none was calculated, may be lower.", "Without a U, the gap in r²SCAN+rVV10 of a compound with moments on an open d shell can be several times too narrow.", "r²SCAN+rVV10 can choose the wrong magnetic order, or give one to a crystal that really has none."], "caution": "Some of these results are doubtful; see the notes after them.", "values": {"refractive_index_at_long_wavelengths": 3.66, "electronic_permittivity": 13.4, "refractive_index_at_589_nm": 3.74, "refractive_index_at_589_nm_by_polarisation": {"across c": 3.97, "along c": 3.33}, "birefringence_at_long_wavelengths": 0.853, "birefringence_at_589_nm": 1.021, "abbe_number": null, "onset_of_direct_absorption_at_1_per_μm_eV": 1.37, "onset_above_band_gap_eV": 0.36, "onset_of_direct_absorption_at_10_per_μm_eV": 1.5, "direct_absorption_at_589_nm_per_μm": 39, "efficiency_of_an_ideal_solar_cell_0.5_μm_thick_by_direct_absorption_percent": 22.4}, "structure": {"cell": {"a": 6.764, "c": 17.201}, "sites": [["Mn", "9d", 0.5, 0, 0.5], ["Pt", "3b", 0, 0, 0.5], ["S", "6c", 0, 0, 0.2426], ["S", "18h", 0.1641, 0.8359, 0.0902]], "relaxed_in": "r²SCAN+rVV10", "starting_structure": "a calculated one from the Alexandria database"}, "ground_state": {"method": "r²SCAN+rVV10", "program": "dft", "energy_above_hull_meV_per_atom": 23, "magnetic_order": "antiferromagnetic"}, "notes_on_the_results": {"notes": ["Every transition is moved up by 0.36 eV, which makes the least direct gap 1.24 eV, as in HSE06. The band gap in HSE06 is 1.01 eV, and without phonons nothing is absorbed between the two.", "The transition across r²SCAN+rVV10's least direct gap is forbidden or nearly so: its Kane energy 2|p|²/m is under 0.01 eV. The first transition at that point whose mean Kane energy is 1 eV or more lies 0.54 eV higher.", "Some polarisation reaches 1 per μm at 1.35 eV, and at 1.44 eV all of them do, a spread of 0.08 eV. By axis, it is first reached at 1.36 eV across c and 1.43 eV along c.", "Up to 8 eV, the mean ε₂, smoothed, has peaks of 14 at 1.9 eV and 15 at 3.6 eV.", "Light of 589 nm lies above the direct gap, so the index there is the real part of a complex one, which we haven't tested and which can change fast with the wavelength. The mean index doesn't rise from 656 nm to 486, where it is 4.21 and 3.90, so it has no Abbe number.", "Sunlight (AM1.5G) offers 47.9 mA/cm² above the band gap of 1.01 eV, of which a film 500 nm thick on a mirror, with no reflection at its front, absorbs 34.4 by direct transitions. With only the radiative loss of a perfect absorber with that gap, a film's efficiency would be 22.4%.", "The order of its spins splits polarisations that the given structure makes alike, so the spread of the onsets is unsure, and the birefringence may owe something to that order.", "The remaining notes are on the crystal's structure and ground state.", "The crystal's relaxation began in space group C2/m with 12 atoms in the primitive cell, and ended within 0.03 Å of the higher symmetry of space group R-3m.", "In its magnetic order, a distortion strains the crystal by up to 0.2% and shifts atoms by up to 0.01 Å, which is averaged out in the structure that is given."]}, "run_times": {"this_property": ["HSE06 single point with band energies (24 atoms, 18 k-points, bands at 11 k-points, spin-polarised): 3.1 min on 16 vCPUs (AMD EPYC).", "PBEsol+U single point, 6 runs (24 atoms, 12 k-points, spin-polarised): 21 to 25 s each on 4 vCPUs (AMD EPYC), summing to 2.3 min.", "PBEsol+U search for the lowest filling of the orbitals (24 atoms, 12 k-points, spin-polarised, light settings): 65 s on 4 vCPUs (AMD EPYC).", "HSE06 single point with band energies (24 atoms, 18 k-points, bands at 11 k-points, spin-polarised): 16 min on 16 vCPUs (AMD EPYC).", "r²SCAN+rVV10 single point with independent-particle optics, 2 runs (24 atoms, 108 k-points, spin-polarised): 3.8 min (1 k-point for the optics, 74 empty bands) and 63 min (129 empty bands) on 16 vCPUs (AMD EPYC).", "Together these used 23 vCPU-hours."]}}